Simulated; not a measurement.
{"formula": "Ca10V6O25", "space_group": "P-6", "property": "Bader charges", "method": {"name": "r²SCAN, with Bader's analysis of the density", "program": "our DFT code", "known_error": "In our tests on over 100 crystals, our DFT code's and VASP's mean charges of an element differed by 0.01 e in the median, and by about 0.3 e at most, in perchlorates, where our DFT code's match a calculation with all the electrons."}, "notes": ["Sites are numbered by element in the order of the structure's list, and are given only where an element's atoms differ by 0.05 e or more.", "A Bader charge is not an oxidation state: in a salt it's usually smaller, and in an alloy it also counts how the atoms share the space.", "Our own script averages the atoms' charges, and gives any maximum of the density on a bond between two like atoms of a non-metal or metalloid to those atoms.", "The remaining notes are on the crystal's structure and ground state.", "In our tests on thirteen oxides of pentavalent V, the gap in r²SCAN was from 13% narrower than the measured one to 30% wider, and more often wider."], "caution": "The crystal's structure or ground state is in some doubt; see the notes after the results.", "structure": {"cell": {"a": 9.943, "c": 6.86}, "sites": [["Ca", "2g", 0, 0, 0.2448], ["Ca", "2h", "1/3", "2/3", 0.2513], ["Ca", "3j", 0.459, 0.1013, 0], ["Ca", "3k", 0.3834, 0.3233, 0.5], ["V", "3j", 0.0863, 0.7201, 0], ["V", "3k", 0.0263, 0.3045, 0.5], ["O", "1e", "2/3", "1/3", 0], ["O", "3j", 0.0243, 0.8506, 0], ["O", "3j", 0.19, 0.4749, 0], ["O", "3k", 0.076, 0.8802, 0.5], ["O", "3k", 0.1581, 0.4982, 0.5], ["O", "6l", 0.0216, 0.6003, 0.1979], ["O", "6l", 0.3436, 0.097, 0.3069]], "relaxed_in": "r²SCAN", "starting_structure": "a calculated one from the Alexandria database"}, "values": {"mean_charges_e": {"Ca": 1.63, "V": 2.23, "O": -1.19}, "charges_of_unlike_sites_e": {"O1": -1.49, "O2": -1.16, "O3": -1.19, "O4": -1.24, "O5": -1.17, "O6": -1.17, "O7": -1.15}, "mean_basin_volumes_Å3": {"Ca": 12.6, "V": 7.4, "O": 16.4}}, "ground_state": {"method": "r²SCAN", "program": "our DFT code", "energy_above_hull_meV_per_atom": 0, "magnetic_order": "none"}, "notes_on_the_results": {"notes": ["The remaining notes are on the crystal's structure and ground state.", "Learned potentials relaxed some other structures of this formula and put them higher, and DFT didn't calculate them, so one may still be lower."]}, "run_times": {"this_property": ["Our DFT code, r²SCAN single point with Bader charges (41 atoms, 96 k-points): 27 s on 16 vCPUs (AMD EPYC)."]}}